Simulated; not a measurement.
{"formula": "SrCu2F6", "space_group": "C2/m", "property": "band gap and magnetic moments under pressure", "method": {"name": "r²SCAN, from cells of slightly less and more volume with the shape and atoms relaxed, at 0 K", "program": "dft", "known_error": "In our tests of r²SCAN on nine mostly stiff crystals without moments, the gap's dE/d ln V was on average 1.0 eV from the measured one and its dE/dP 7 meV per GPa, though a soft crystal's error per GPa can be many times that, and those tests say nothing of a magnet's slopes."}, "notes": ["The remaining notes are on the crystal's structure and ground state.", "r²SCAN can choose the wrong magnetic order, or give one to a crystal that really has none."], "caution": "The crystal's structure or ground state is in some doubt; see the notes after the results.", "structure": {"cell": {"a": 5.653, "b": 8.763, "c": 5.216, "beta": 94.78}, "sites": [["Sr", "2a", 0, 0, 0], ["Cu", "4h", 0, 0.3312, 0.5], ["F", "4i", 0.3678, 0, 0.2924], ["F", "8j", 0.1607, 0.1857, 0.7176]], "relaxed_in": "r²SCAN", "starting_structure": "a calculated one from the Alexandria database"}, "values": {"gap_slope_with_pressure_meV_per_GPa": -49.3, "gap_slope_with_log_volume_eV": 2.92, "least_direct_gap_slope_with_log_volume_eV": 2.92, "log_moment_slope_with_log_volume": 0.06, "hydrostatic_bulk_modulus_GPa": 59.3}, "ground_state": {"method": "r²SCAN", "program": "dft", "energy_above_hull_meV_per_atom": 41, "band_gap_eV": 1.55, "magnetic_order": "antiferromagnetic"}, "notes_on_the_results": {"notes": ["With 2% less and more volume (steps of 0.02 in ln V), and the shape and atoms relaxed, in the same magnetic order, the pressure changes by +1.26 and −1.11 GPa, which is a bulk modulus of 59.3 GPa. Each 1% of volume changes a by 0.42%, b by 0.14% and c by 0.45%, and the angles too.", "The r²SCAN gap changes by −57 meV when squeezed and by +60 meV when stretched, so dE/d ln V is 2.92 eV and dE/dP is −49.3 meV per GPa.", "The gap stays direct, so the least direct gap has nearly the same slope.", "The integral of the spin density's size, which is 0.23 μB per atom, changes by −0.12% when squeezed and by +0.12% when stretched, so d ln m/d ln V is 0.06.", "The remaining notes are on the crystal's structure and ground state.", "The crystal's relaxation began in space group P-31m with 9 atoms in the primitive cell, and didn't keep that symmetry.", "Without a U, the gap in r²SCAN of a compound with moments on an open d shell can be several times too narrow."]}, "run_times": {"this_property": ["r²SCAN relaxation in a fixed cell, 7 runs (18 atoms, 150 k-points, spin-polarised): from 21 s (2 steps) to 32 s (4 steps) on 16 vCPUs (AMD EPYC), summing to 3.1 min.", "r²SCAN single point with band energies, 3 runs (18 atoms, 150 k-points, bands at 48 k-points, spin-polarised): 18 to 22 s each on 16 vCPUs (AMD EPYC), summing to 62 s.", "Together these used 66 vCPU-minutes."]}}